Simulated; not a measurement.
{"formula": "Cs3MoSe3", "space_group": "C2/m", "property": "refractive index and optical absorption", "method": {"name": "r²SCAN+rVV10 by independent particles, moved to HSE06's gap, without excitons, local fields, phonons or spin–orbit coupling", "program": "dft", "known_error": "In our tests on 54 crystals with direct gaps over 1.2 eV, it missed the refractive index measured below the gap by 3% on average, while Abbe numbers were about a quarter too high, and absorption near the edge was often only half the measured."}, "notes": ["The onsets share the error of HSE06's gap. In our tests on 150 semiconductors to which it gave 1 to 4 eV, HSE06 missed the measured gap by 0.3 eV on average, and was up to about 1 eV too narrow in ionic ones.", "Coordinates of k are in the reciprocal axes of the conventional cell."], "caution": "The crystal's structure or ground state is in some doubt; see the notes after the results.", "values": {"refractive_index_at_long_wavelengths": 2.22, "electronic_permittivity": 4.95, "refractive_index_at_589_nm": 2.07, "refractive_index_at_589_nm_by_polarisation": {"at 44° from c": 1.65, "along b": 2.24, "at 17° from a": 2.3}, "birefringence_at_long_wavelengths": 0.117, "birefringence_at_589_nm": 0.642, "abbe_number": null, "onset_of_direct_absorption_at_1_per_μm_eV": 1.81, "onset_above_band_gap_eV": 0.17, "onset_of_direct_absorption_at_10_per_μm_eV": 1.88, "direct_absorption_at_589_nm_per_μm": 3.6, "efficiency_of_an_ideal_solar_cell_0.5_μm_thick_by_direct_absorption_percent": 21.4}, "structure": {"cell": {"a": 9.761, "b": 14.016, "c": 8.814, "beta": 117.09}, "sites": [["Cs", "4e", 0.25, 0.25, 0], ["Cs", "4h", 0, 0.1646, 0.5], ["Cs", "4i", 0.2719, 0, 0.3205], ["Mo", "4i", 0.4015, 0, 0.8663], ["Se", "4i", 0.156, 0, 0.8772], ["Se", "8j", 0.0854, 0.3578, 0.2856]], "relaxed_in": "r²SCAN+rVV10", "starting_structure": "a guess, made by putting other elements into another crystal's structure, and relaxing or resizing it with learned potentials"}, "ground_state": {"method": "r²SCAN+rVV10", "program": "dft", "energy_above_hull_meV_per_atom": 18, "magnetic_order": "none"}, "notes_on_the_results": {"notes": ["Every transition is moved up by 0.61 eV, which makes the least direct gap 1.76 eV, as in HSE06. The band gap in HSE06 is 1.65 eV, and without phonons nothing is absorbed between the two.", "The transition across r²SCAN+rVV10's least direct gap, at a point near k = (0.32, 0, 0.12), is forbidden or nearly so: its Kane energy 2|p|²/m is under 0.01 eV. The first transition at that point whose mean Kane energy is 1 eV or more lies 2.08 eV higher.", "The polarisations' onsets lie close together: their spread, from where one reaches 1 per μm to where all do, is 0.06 eV.", "Up to 9 eV, the mean ε₂, smoothed by 0.1 eV, has peaks of 2.1 at 1.9 eV, 6.3 at 3.9 eV, 4.4 at 5.9 eV and 5.1 at 6.9 eV.", "Light of 589 nm lies above the direct gap, so the index there is the real part of a complex one, which we haven't tested and which can change fast with the wavelength. The mean index doesn't rise from 656 nm to 486, where it is 2.80 and 2.38, so it has no Abbe number.", "Sunlight (AM1.5G) offers 24.2 mA/cm² above the band gap of 1.65 eV, of which a film 500 nm thick on a mirror, with no reflection at its front, absorbs 17.4 by direct transitions. With only the radiative loss of a perfect absorber with that gap, a film's efficiency would be 21.4%.", "The remaining notes are on the crystal's structure and ground state.", "At its size, the gap in r²SCAN+rVV10 is typically 20 to 40% too narrow, by our tests, and can be under half the real one."]}, "run_times": {"this_property": ["HSE06 single point with band energies (14 atoms, 36 k-points, bands at 7 k-points): 41 s on 32 vCPUs (Intel Xeon).", "r²SCAN+rVV10 single point with independent-particle optics (14 atoms, 36 k-points, 18-point k-mesh for the optics, 189 bands, k·p interpolation between the k-points): 2.0 min on 4 vCPUs (Intel Xeon).", "r²SCAN+rVV10 single point with independent-particle optics (14 atoms, 36 k-points, 1 k-point for the optics, 35 empty bands): 81 s on 4 vCPUs (Intel Xeon).", "Together these used 35 vCPU-minutes."]}}